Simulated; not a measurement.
{"formula": "CaIrPt", "space_group": "Imma", "property": "relaxed structure and formation energy", "method": {"name": "r²SCAN", "program": "dft", "known_error": "On alloys and other crystals with few anions or none in our tests, it missed measured formation enthalpies by 0.05 eV per atom and volumes by 1.5% on average. Its competing phases and elements may have used any of our builds. Put on one zero, their energies agreed within 0.13 meV per atom in nine of ten, but about one magnetic run in fifty ended in another state."}, "notes": ["A learned potential took the relaxation's first steps, and DFT finished it. No distortion of lower symmetry was looked for, except any that an order of spins or orbitals brings, so the crystal may be unstable against one.", "The values with spin–orbit coupling rest on a further run, with no atom moved and the spins started along c. All the others leave it out.", "The hull is built from a list of measured and predicted phases of these elements, in the same method. Most of those were relaxed by a learned potential and then loosely by DFT, which in a few left the potential's cell as it was.", "In our tests the cohesive energies of 22 transition metals missed by 0.4 eV per atom on average, and a compound carries its elements' errors in proportion.", "The states at the Fermi level are averaged over about 0.1 eV.", "The formation energy is relative to fcc Ca, fcc Ir and fcc Pt.", "Our list of phases has no other structure of this formula, so none was compared."], "caution": "Some of these results are doubtful; see the notes after them.", "values": {"formation_energy_eV_per_atom": -0.775, "energy_above_hull_meV_per_atom": 10, "cohesive_energy_eV_per_atom": 5.74, "band_gap_eV": 0.0, "states_at_fermi_level_per_eV_per_atom": 0.5, "unenhanced_sommerfeld_coefficient_mJ_per_K2_per_mol_of_atoms": 1.17, "density_g_per_cm3": 13.02, "volume_Å3_per_atom": 18.17, "magnetic_order": "ferromagnetic", "kind_of_order_is_decided_in_this_method": false, "net_moment_μB_per_formula_unit": 0.12, "formation_energy_with_spin_orbit_eV_per_atom": -0.765, "band_gap_with_spin_orbit_eV": 0.0, "dimensions_of_bonding": 3, "is_polar": false, "nearest_neighbours_Å": {"Ir–Ir": 2.63, "Ir–Pt": 2.69, "Ca–Pt": 3.1}, "neighbours": {"Ca": "6 Pt (4 at 3.10 and 2 at 3.20 Å), 6 Ir at 3.15 Å and 4 Ca (2 at 3.28 and 2 at 3.29 Å)", "Ir": "2 Ir at 2.63 Å, 4 Pt at 2.69 Å and 6 Ca at 3.15 Å [icosahedron]", "Pt": "4 Ir at 2.69 Å, 2 Pt at 2.69 Å and 6 Ca (4 at 3.10 and 2 at 3.20 Å) [icosahedron]"}, "lowest_mixture_of_other_formulas": [{"formula": "CaIr2", "space_group": "P6_3/mmc", "share_of_atoms": 0.5, "formation_energy_eV_per_atom": -0.545, "structure_is_by_analogy": true}, {"formula": "CaPt2", "space_group": "Fd-3m", "share_of_atoms": 0.5, "formation_energy_eV_per_atom": -1.024, "structure_is_from": "the Materials Project"}], "energy_above_that_mixture_meV_per_atom": 10}, "structure": {"cell": {"a": 5.264, "b": 5.384, "c": 7.692}, "sites": [["Ca", "4e", 0, 0.25, 0.6221], ["Ir", "4c", 0.25, 0.25, 0.25], ["Pt", "4a", 0, 0, 0]], "relaxed_in": "r²SCAN", "before_relaxation": {"source": "a calculated one from the Alexandria database", "space_group": "Imma", "cell": {"a": 5.304, "b": 5.434, "c": 7.742}, "sites": [["Ca", "4e", 0, 0.25, 0.6223], ["Ir", "4c", 0.25, 0.25, 0.25], ["Pt", "4a", 0, 0, 0]]}}, "notes_on_the_results": {"notes": ["The relaxed crystal is itself among the listed phases, one from Alexandria.", "The magnetic order is undecided, since the lowest states are too close to rank with confidence. DFT often gives a metal weak moments that the real one lacks, so this one's may not be real.", "Its states at the Fermi level have no value with spin–orbit coupling, since the ground state and the further runs with it and without it don't all have the same net moment, which may or may not be the coupling's doing.", "The moments vanish in a run with spin–orbit coupling, so the magnetic order that is given may exist only without it."]}, "run_times": {"relaxation_and_ground_state": ["The learned potential PET-MAD, first guess at the structure, which DFT may not use (6 atoms): 12 s on 4 vCPUs (AMD EPYC).", "r²SCAN single point, 11 runs: from 7 s (6 atoms, 300 k-points, light settings) to 58 s (12 atoms, 150 k-points, spin-polarised, light settings) on 4 vCPUs (AMD EPYC), summing to 3.5 min.", "r²SCAN single point, 3 runs (spin-polarised): from 10 s (12 atoms, 160 k-points, light settings) to 14 s (12 atoms, 192 k-points, light settings) on 16 vCPUs (AMD EPYC), summing to 35 s.", "r²SCAN relaxation (6 atoms, 7×7×7 k-mesh, 5 steps): 16 s on 4 vCPUs (AMD EPYC).", "r²SCAN relaxation, 2 runs (6 atoms, 10×10×10 k-mesh, 4 steps): 13 s and 16 s (spin-polarised) on 16 vCPUs (AMD EPYC).", "r²SCAN single point with band energies (6 atoms, 10×10×10 k-mesh, bands at 322 k-points, spin-polarised): 15 s on 16 vCPUs (AMD EPYC).", "r²SCAN single point with density of states (6 atoms, 6×6×6 k-mesh, 12×12×12 k-mesh for the density of states, spin-polarised): 9 s on 16 vCPUs (AMD EPYC).", "r²SCAN+SOC single point with density of states, 2 runs (6 atoms, 6×6×6 k-mesh, 12×12×12 k-mesh for the density of states): 28 to 42 s each on 16 vCPUs (AMD EPYC).", "r²SCAN+SOC single point with density of states (6 atoms, 6×6×6 k-mesh, 12×12×12 k-mesh for the density of states): 2.2 min on 16 vCPUs (AMD EPYC).", "Together these used 93 vCPU-minutes."]}}